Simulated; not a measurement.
{"formula": "Cu3PSe2S2", "space_group": "Pmn2_1", "property": "point defect", "of": {"defect": "S on Se's site", "site": ["Se", "2a", 0, 0.8241, 0.1311]}, "method": {"name": "r²SCAN supercell at one k-point, searched from several starting structures in PBEsol, corrected for its size, and set against HSE06's band edges", "program": "VASP 6.6.1, with our DFT code for the band edges and the permittivity, and pydefect 0.10.1 for the correction"}, "notes": ["An electron that might trap itself beside it wasn't sought. Only the nearest neighbours are listed, so longer bonds may be left out.", "The remaining notes are on the crystal's structure and ground state.", "r²SCAN puts Cu's and Ag's filled d levels too high, so such a compound's gap is typically 0.6 to 1.1 eV too narrow, and can close."], "caution": "Some of these results are doubtful; see the notes after them.", "values": {"host_band_gap_eV": 1.57, "stable_charges": [0], "further_charges_may_be_stable": true, "transition_levels": [], "formation_energy_with_fermi_level_at_valence_band_top_eV": {"0": -0.06}, "formation_energy_with_fermi_level_in_mid_gap_eV": -0.06, "growth_for_these_energies": {"favours_the_defect": "most", "chemical_potentials_from_elements_at_0_K_eV": {"S": -0.33, "Se": 0.0}, "in_equilibrium_with": ["the phases into which the crystal would decompose, in its place", "solid Cu₃PS₄ from the Materials Project", "solid Cu₃PSe₃S from our own calculations"]}}, "structure": {"cell": {"a": 7.371, "b": 6.509, "c": 6.238}, "sites": [["Cu", "2a", 0, 0.1721, 0], ["Cu", "4b", 0.2476, 0.3406, 0.4621], ["P", "2a", 0, 0.8188, 0.492], ["Se", "2a", 0, 0.1435, 0.6127], ["Se", "2a", 0, 0.8241, 0.1311], ["S", "4b", 0.2348, 0.6623, 0.6016]], "relaxed_in": "r²SCAN", "starting_structure": "a calculated one from the Materials Project"}, "ground_state": {"method": "r²SCAN", "program": "our DFT code", "energy_above_hull_meV_per_atom": 19, "magnetic_order": "none"}, "notes_on_the_results": {"notes": ["Charges from +2 to −2 were calculated, in a supercell of 64 atoms whose images lie 11.6 Å apart. There, at one mean-value k-point, away from Γ, VASP relaxed 17 defect structures with PBEsol, and then, with r²SCAN, the best at each charge that the defect held. A relaxation stops, often at its first step in the second functional, once it is predicted to gain under 4 meV more in the first or 8 meV in the second, and that gain is counted. One that runs out of steps may have up to 50 meV left. The size correction (after Kumagai and Oba) uses a static permittivity of 11.4 to 11.8 by axis. Of two sites it is on the one that is lowest at a charge of 0, by 0.02 eV in PBEsol. Its other charges were started only there, and on another site its levels may differ.", "Aligned by the mean electrostatic potential, HSE06's valence-band top lies 0.56 eV below r²SCAN's, and its conduction-band bottom 0.20 eV above r²SCAN's, whose gap is 0.81 eV with the supercell's settings. Unless it is said below, a deep level stays put while those edges move, so its depth changes by that edge's shift.", "At a charge of 0, it has 1 P at 2.11 Å and 3 Cu at 2.29 Å, where Se had 1 P at 2.25 Å and 3 Cu at 2.40 Å. At a charge of −2, it has 1 P at 2.10 Å and 3 Cu at 2.28 Å, where Se had 1 P at 2.25 Å and 3 Cu at 2.40 Å.", "These energies put the crystal 19 meV per atom above its competing phases of other formulas, which is within the functional's error, so it is taken as level with them, which narrows the chemical potentials' range or fixes them.", "At a charge of −2, but for the move of the conduction-band bottom to HSE06's, electrons are bound hardly more deeply than in the perfect crystal, if at all, and may lie on the host. So that charge isn't counted. Whether a charge more negative than 0 is stable isn't known, since that turns on an energy that this method can't give.", "These numbers aren't settled, and are only for information. With the Fermi level at the valence-band top, the formation energy came out at 2.95 eV at a charge of −2. Counted from the valence-band top, the runs put the level (0/−2) at 1.51 eV.", "When neutral it costs about nothing, so it mixes freely with the host."], "on_the_method": {"known_error": "This sort of defect wasn't checked systematically, but donors' levels deeper than 0.1 eV were 0.4 eV from measured ones on average, and anion vacancies' 0.6 eV; formation energies were 0.5 eV off for Schottky and Frenkel pairs, nearly all in halides, and a like calculation of neutral oxygen vacancies was 0.8 eV off."}}, "run_times": {"this_property": ["Our DFT code, r²SCAN single point (16 atoms, 36 k-points): 16 s on 4 vCPUs (Intel Xeon Platinum 8488C).", "Our DFT code, HSE06 single point with band energies (16 atoms, 54 k-points, bands at 3 k-points): 4.8 min on 16 vCPUs (Intel Xeon).", "Our DFT code, r²SCAN single point with band energies (16 atoms, 64 k-points, bands at 4 k-points): 5 s on 16 vCPUs (AMD EPYC).", "Our DFT code, r²SCAN DFPT Γ-point phonons, permittivity and Born charges with their ground state (16 atoms, 96 k-points, 504-point k-mesh for the density and further k-points of its own for the field's response): 4.5 min on 16 vCPUs (AMD EPYC).", "pydefect, finite-size charge corrections, 14 runs: 2 to 3 s each on 4 vCPUs (AMD EPYC), summing to 34 s.", "Its runs, timed or not, include those on the perfect crystal, and any on an element, but not those behind its hull of competing phases."]}}